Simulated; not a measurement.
{"formula": "PtAu15", "space_group": "P-6m2", "property": "relaxed structure and formation energy", "method": {"name": "r²SCAN", "program": "dft", "known_error": "On alloys and other crystals with few anions or none in our tests, it missed measured formation enthalpies by 0.05 eV per atom and volumes by 1.5% on average. Its competing phases and elements may have used any of our builds. Put on one zero, their energies agreed within 0.13 meV per atom in nine of ten, but about one magnetic run in fifty ended in another state."}, "notes": ["A learned potential took the relaxation's first steps, and DFT finished it. No distortion of lower symmetry was looked for, except any that an order of spins or orbitals brings, so the crystal may be unstable against one.", "The values with spin–orbit coupling rest on a further run, with no atom moved. All the others leave it out.", "The hull is built from a list of measured and predicted phases of these elements, in the same method. Most of those were relaxed by a learned potential and then loosely by DFT, which in a few left the potential's cell as it was.", "In our tests the cohesive energies of 22 transition metals missed by 0.4 eV per atom on average, and a compound carries its elements' errors in proportion.", "The states at the Fermi level are averaged over about 0.1 eV.", "A label such as Au1 counts that element's sites, in the structure's order.", "The formation energy is relative to fcc Pt and fcc Au.", "Our list of phases has no other structure of this formula, so none was compared."], "values": {"formation_energy_eV_per_atom": 0.012, "energy_above_hull_meV_per_atom": 12, "cohesive_energy_eV_per_atom": 3.55, "band_gap_eV": 0.0, "states_at_fermi_level_per_eV_per_atom": 0.34, "unenhanced_sommerfeld_coefficient_mJ_per_K2_per_mol_of_atoms": 0.81, "density_g_per_cm3": 18.77, "volume_Å3_per_atom": 17.42, "magnetic_order": "none", "formation_energy_with_spin_orbit_eV_per_atom": 0.013, "band_gap_with_spin_orbit_eV": 0.0, "states_at_fermi_level_with_spin_orbit_per_eV_per_atom": 0.38, "dimensions_of_bonding": 3, "is_polar": false, "nearest_neighbours_Å": {"Au–Au": 2.86, "Pt–Au": 2.88}, "neighbours": {"Pt": "12 Au (6 at 2.88 and 6 at 2.92 Å) [anticuboctahedron]", "Au1": "12 Au (6 at 2.88 and 6 at 2.96 Å) [anticuboctahedron]", "Au2": "12 Au (6 at 2.88, 3 at 2.93 and 3 at 2.95 Å) [anticuboctahedron]", "Au3": "10 Au at 2.87 to 2.95 Å and 2 Pt at 2.88 Å [anticuboctahedron]", "Au4": "12 Au at 2.86 to 2.96 Å [anticuboctahedron]", "Au5": "11 Au at 2.86 to 2.96 Å and 1 Pt at 2.92 Å [anticuboctahedron]"}, "lowest_mixture_of_other_formulas": [{"formula": "Au", "share_of_atoms": 0.938}, {"formula": "Pt", "share_of_atoms": 0.062}], "energy_above_that_mixture_meV_per_atom": 12}, "structure": {"cell": {"a": 5.757, "c": 9.709}, "sites": [["Pt", "1a", 0, 0, 0], ["Au", "1b", 0, 0, 0.5], ["Au", "2h", "1/3", "2/3", 0.2516], ["Au", "3j", 0.4994, 0.5006, 0], ["Au", "3k", 0.5008, 0.4992, 0.5], ["Au", "6n", 0.8342, 0.1658, 0.2473]], "relaxed_in": "r²SCAN", "before_relaxation": {"source": "a calculated one from the Alexandria database", "space_group": "P-6m2", "cell": {"a": 5.827, "c": 9.782}, "sites": [["Pt", "1a", 0, 0, 0], ["Au", "1b", 0, 0, 0.5], ["Au", "2h", "1/3", "2/3", 0.2521], ["Au", "3j", 0.4995, 0.5005, 0], ["Au", "3k", 0.5008, 0.4992, 0.5], ["Au", "6n", 0.8342, 0.1658, 0.2477]]}}, "notes_on_the_results": {"notes": ["The relaxed crystal is itself among the listed phases, one from Alexandria.", "No lower state came from starting with parallel spins."]}, "run_times": {"relaxation_and_ground_state": ["The learned potential PET-MAD, first guess at the structure, which DFT may not use (16 atoms): 12 s on 4 vCPUs (Intel Xeon).", "r²SCAN single point, 5 runs (16 atoms): from 24 s (144 k-points, light settings) to 82 s (1,008 k-points) on 4 vCPUs (Intel Xeon), summing to 3.5 min.", "r²SCAN relaxation (16 atoms, 196 k-points, 6 steps): 77 s on 4 vCPUs (Intel Xeon 6975P-C).", "r²SCAN relaxation (16 atoms, 1,008 k-points, 7 steps): 6 s on one H100 GPU.", "r²SCAN single point with band energies (16 atoms, 196 k-points, bands at 90 k-points): 56 s on 4 vCPUs (AMD EPYC 9R45).", "r²SCAN single point with density of states (16 atoms, 75 k-points, 600-point k-mesh for the density of states): 1.8 min on 4 vCPUs (Intel Xeon Platinum 8259CL).", "r²SCAN+SOC single point with density of states (16 atoms, 75 k-points, 600-point k-mesh for the density of states): 3.4 min on 4 vCPUs (Intel Xeon 6975P-C).", "Together these used 44 vCPU-minutes and 6 s of an H100."]}}